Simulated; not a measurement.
{"formula": "AgGaGeS4", "space_group": "P1", "property": "band gap", "method": {"name": "HSE06, without phonons or spin–orbit coupling, but for the values that name the coupling", "program": "dft", "known_error": "In our tests on 80 compounds of Cu or Ag, HSE06 missed the measured gap by 0.35 eV on average, and was usually too narrow."}, "caution": "The crystal's structure or ground state is in some doubt; see the notes after the results.", "values": {"band_gap_eV": 2.65, "gap_type": "direct", "valence_top_at": "Γ", "conduction_bottom_at": "Γ", "least_direct_gap_eV": 2.65, "band_gap_with_spin_orbit_eV": 2.64}, "measured": ["Measured on AgGaGeS4 (Fdd2): band gap 2.83 eV.", "Measured on AgGaGeS4 (Fdd2): band gap 2.8 eV.", "Measured on AgGaGeS4 (Fdd2): band gap 2.95 eV.", "Measured on AgGaGeS4 (orthorhombic Fdd2): band gap 2.84 eV (300 K)."], "structure": {"cell": {"a": 6.899, "b": 6.911, "c": 11.953, "alpha": 75.66, "beta": 82.72, "gamma": 61.04}, "sites": [["Ag", "1a", 0, 0, 0], ["Ag", "1a", 0.1475, 0.41, 0.5028], ["Ag", "1a", 0.4843, 0.6669, 0.6721], ["Ga", "1a", 0.0624, 0.5314, 0.815], ["Ga", "1a", 0.3152, 0.2921, 0.0853], ["Ga", "1a", 0.8299, 0.0218, 0.5853], ["Ge", "1a", 0.0685, 0.0313, 0.3056], ["Ge", "1a", 0.5555, 1.0084, 0.8563], ["Ge", "1a", 0.5685, 0.9964, 0.3509], ["S", "1a", 0.0012, 0.2461, 0.1299], ["S", "1a", 0.1302, 0.6721, 0.6268], ["S", "1a", 0.1995, 0.1545, 0.8178], ["S", "1a", 0.2187, 0.6043, 0.9428], ["S", "1a", 0.4198, 0.3404, 0.2461], ["S", "1a", 0.4258, 0.7774, 0.3336], ["S", "1a", 0.5178, 0.0176, 0.537], ["S", "1a", 0.6221, 0.9882, 0.0358], ["S", "1a", 0.6923, 0.6507, 0.8415], ["S", "1a", 0.72, 0.1944, 0.7369], ["S", "1a", 0.9111, 0.251, 0.4355], ["S", "1a", 0.9321, 0.788, 0.3175]], "relaxed_in": "r²SCAN", "starting_structure": "a calculated one from the Materials Project"}, "ground_state": {"method": "r²SCAN", "program": "dft", "energy_above_hull_meV_per_atom": 14, "band_gap_eV": 1.9, "magnetic_order": "none"}, "notes_on_the_results": {"notes": ["The gap with spin–orbit coupling is HSE06's, less the 0.01 eV that the coupling takes from the gap in r²SCAN on this structure.", "The remaining notes are on the crystal's structure and ground state.", "Another structure of this formula, one from Alexandria in space group I-4, lies 14 meV per atom below the crystal."]}, "run_times": {"this_property": ["HSE06 single point with band energies (21 atoms, 24 k-points, bands at 5 k-points): 88 s on 32 vCPUs (Intel Xeon).", "r²SCAN+SOC single point with band energies (21 atoms, 24 k-points, with a search for the band edges over many further k-points): 2.1 min on 16 vCPUs (AMD EPYC).", "Together these used 80 vCPU-minutes.", "Of these, the runs added for a study of the band edges with spin–orbit coupling (methods run: r²SCAN+SOC) used 33 vCPU-minutes.", "A calculation may also rest on runs that weren't added for it."]}}